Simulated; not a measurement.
{"material": "amorphous Si₁₈Se₇₄Te₈", "family": "infrared chalcogenide glasses", "design": {"base": "Se", "second": "Te", "second_percent": 8, "third": "Si", "third_percent": 18, "fourth": null, "fourth_percent": 0}, "nominal_atomic_percent": {"Se": 74.0, "Si": 18.0, "Te": 8.0}, "method": "One cell of this glass, which learned potentials quenched from the melt and DFT then relaxed. One cell's values scatter about the glass's. The melts were cooled under a load, which was chosen to bring six trial glasses near their measured densities. So fast a quench leaves more disorder than a real glass has, and the composition may really crystallise or unmix. VASP then calculated the cells in r²SCAN+rVV10 at one k-point, without spin. A cell counts as relaxed if no force is over 0.15 eV/Å. A learned potential proposes how the ions follow a strain or a field, and directions in which it slides are pinned. That can leave one cell's modulus a fifth too high. The moduli are Voigt's averages, an upper bound. Neighbours are counted within 0.4 Å of the sum of their covalent radii but not across four-membered rings, and their means are over the atoms. The mean bond length averages each kind of bond's median. The formation energy is from the elements' crystals and molecules, whose runs had their own cutoff and k-meshes, with no correction. The electrons' responses are plain r²SCAN's. The spectrum is of independent electrons on a finer mesh, with the empty bands raised by HSE06's shift. Tauc's line is fitted where α is 100,000 to 400,000 per cm. The index is at 1550 nm, from that spectrum alone. The index leaves out the defects' absorption, below the Tauc gap or under 0.25 eV in r²SCAN. A nearly gapless cell's index can be a fifth from the others'.", "check_against_measurements": {"summary": "Against measurements on chalcogenide films and glasses, this method's mean error, and its root-mean-square error in a change, were: density 3% low and 4% (32 cases, and 1 with no value); Young's modulus 14% low and 20% (32 cases); index 7% high and 11% (18 cases); dielectric constant κ 4% high and 24% (8 cases, and 2 with no value); Tauc gap 22% low and 29% (27 cases). Over amorphous materials of all sorts, they were 1% high and 2% for 50 bond lengths, and 1% high and 13% for 53 coordination numbers. Between like materials the Tauc gap did no better than predicting no change. There were too few cases to judge dielectric constant κ. No formation energy or thermal conductivity was compared.", "properties": {"density": {"bar": "met", "least_change_taken_as_resolved": "10%"}, "Young's modulus": {"bar": "missed, with an error in a change of 20%, against a bar of 13% and 44% for predicting no change", "least_change_taken_as_resolved": "22%"}, "refractive index": {"bar": "missed, with an error in a change of 11%, against a bar of 3.5% and 22% for predicting no change", "least_change_taken_as_resolved": "13%"}, "mean bond length": {"bar": "missed, with an error in a change of 2.7% among films, against a bar of 2% and 22% for predicting no change", "least_change_taken_as_resolved": "4%"}, "mean coordination number": {"bar": "missed, with an error in a change of 13% (15% among films), against a bar of 10% and 69% for predicting no change", "least_change_taken_as_resolved": "17%"}}, "failed": {"Tauc gap, between like materials": "an error in a change of 29%, against a bar of 9% and 24% for predicting no change"}}, "atoms_in_the_cell": {"Se": 74, "Si": 18, "Te": 8}, "density_g_per_cm3": 3.913, "youngs_modulus_gpa": 12.871, "mean_coordination": 2.38, "mean_bond_length_angstrom": 2.354, "formation_energy_ev_per_atom": -0.181, "static_dielectric_constant": 8.062, "refractive_index": 2.483, "tauc_gap_ev": 1.255, "bulk_modulus_gpa": 10.73, "shear_modulus_gpa": 4.95, "electronic_dielectric_constant": 6.049, "hse06_gap_between_levels_at_gamma_ev": 1.545, "failures": [], "structure_from_the_learned_potential": {"cubic_cell_side_angstrom": 14.618, "positions_angstrom": {"Se": [[7.46, 5.565, 14.51], [1.077, 6.075, 2.106], [12.791, 9.055, 12.869], [5.146, 1.139, 3.333], [9.094, 8.187, 9.246], [9.093, 8.295, 12.974], [9.725, 2.05, 13.766], [5.348, 8.238, 12.865], [4.329, 14.282, 9.107], [11.997, 0.006, 10.711], [3.825, 4.662, 4.41], [12.573, 2.352, 1.159], [12.934, 12.429, 7.938], [4.716, 4.47, 2.212], [2.837, 1.168, 8.173], [0.338, 4.331, 5.401], [5.159, 7.444, 8.942], [7.193, 9.109, 1.392], [4.302, 10.451, 3.162], [11.745, 2.152, 4.772], [11.336, 5.561, 14.305], [7.345, 12.707, 8.512], [7.723, 6.362, 5.959], [13.688, 13.415, 3.821], [3.225, 10.221, 1.007], [6.415, 1.733, 14.21], [5.974, 3.33, 7.784], [12.069, 10.207, 5.183], [6.41, 7.462, 2.923], [11.629, 2.35, 10.679], [3.255, 8.756, 8.907], [14.21, 7.201, 3.576], [0.473, 10.162, 9.827], [13.614, 8.63, 8.991], [4.103, 11.51, 12.072], [8.929, 12.89, 11.997], [10.506, 11.31, 11.318], [13.7, 1.433, 7.696], [10.126, 0.008, 7.451], [0.6, 12.056, 13.094], [2.052, 8.118, 6.969], [13.886, 12.195, 10.141], [10.098, 3.78, 7.861], [7.64, 11.643, 13.673], [10.542, 10.997, 1.859], [2.534, 4.7, 8.021], [9.341, 3.91, 2.363], [2.297, 12.827, 11.521], [3.922, 8.052, 5.532], [9.809, 0.033, 2.328], [13.591, 4.961, 8.831], [9.542, 4.918, 11.349], [1.619, 2.404, 2.422], [8.236, 1.907, 5.121], [0.958, 10.473, 3.913], [5.707, 12.336, 3.04], [4.463, 3.289, 10.968], [0.746, 2.753, 10.91], [6.567, 0.468, 12.249], [2.365, 13.418, 1.763], [3.985, 1.879, 14.346], [2.693, 13.566, 5.215], [10.237, 7.445, 3.255], [11.86, 13.616, 13.995], [12.802, 10.373, 1.56], [4.879, 10.079, 6.067], [7.904, 1.726, 10.612], [6.302, 10.856, 9.493], [1.887, 6.347, 11.089], [13.091, 5.25, 4.251], [5.67, 13.638, 7.213], [7.432, 5.5, 10.45], [0.664, 6.001, 13.13], [8.403, 10.02, 4.788]], "Si": [[10.39, 9.691, 3.722], [10.132, 2.022, 6.386], [3.997, 13.796, 3.351], [10.706, 3.555, 0.569], [6.536, 3.406, 10.009], [3.946, 3.072, 8.768], [1.713, 4.394, 3.582], [7.201, 7.807, 14.129], [9.327, 6.055, 13.297], [11.023, 0.758, 0.536], [13.44, 11.141, 3.614], [1.248, 12.729, 3.673], [1.053, 4.71, 9.787], [3.843, 2.38, 1.931], [8.193, 7.79, 4.249], [12.183, 14.511, 8.426], [13.53, 2.787, 9.525], [9.836, 1.999, 3.506]], "Te": [[0.613, 8.417, 13.787], [10.248, 5.601, 6.09], [12.449, 7.434, 11.046], [5.422, 12.759, 13.938], [6.957, 9.026, 7.791], [3.766, 7.873, 0.236], [10.192, 10.43, 8.933], [14.396, 14.037, 14.449]]}}, "structure_relaxed_by_dft": {"cubic_cell_side_angstrom": 14.624, "positions_angstrom": {"Se": [[7.411, 5.56, 14.514], [0.905, 6.02, 2.065], [12.788, 9.214, 12.617], [5.172, 1.191, 3.235], [9.144, 8.176, 9.19], [9.085, 8.238, 12.912], [9.653, 2.1, 13.825], [5.327, 8.236, 12.852], [3.705, 14.161, 8.778], [12.836, 14.589, 10.668], [3.739, 4.742, 4.409], [12.45, 2.316, 1.296], [13.605, 12.577, 7.737], [4.668, 4.54, 2.23], [2.839, 1.434, 7.749], [0.281, 4.337, 5.399], [5.224, 7.602, 9.015], [7.2, 9.088, 1.383], [4.393, 10.478, 3.137], [11.703, 2.075, 4.795], [11.274, 5.559, 14.476], [7.018, 12.976, 9.173], [7.691, 6.417, 6.061], [13.792, 13.459, 3.961], [3.231, 10.154, 1.046], [6.367, 1.713, 14.159], [6.101, 3.395, 7.745], [12.073, 10.267, 5.199], [6.466, 7.448, 2.926], [11.885, 2.175, 10.721], [3.304, 8.859, 8.902], [14.137, 7.199, 3.575], [0.498, 10.061, 9.949], [13.967, 8.348, 8.93], [3.697, 11.448, 11.983], [8.846, 12.934, 11.95], [10.398, 11.322, 11.275], [13.736, 1.675, 7.497], [10.409, 14.542, 7.731], [0.504, 12.081, 13.533], [2.135, 8.186, 6.92], [13.418, 11.665, 9.948], [10.127, 3.669, 7.938], [7.46, 11.598, 13.462], [10.554, 10.881, 1.807], [2.728, 4.922, 7.987], [9.206, 3.837, 2.503], [1.898, 12.844, 11.698], [4.03, 8.204, 5.507], [9.692, 14.59, 2.347], [13.692, 5.067, 8.799], [9.613, 4.808, 11.45], [1.6, 2.43, 2.361], [8.26, 1.629, 5.299], [0.995, 10.475, 3.876], [5.772, 12.382, 2.885], [4.508, 3.158, 10.872], [0.918, 2.808, 10.732], [6.505, 0.436, 12.196], [2.384, 13.45, 1.741], [3.953, 2.012, 14.283], [2.835, 13.513, 5.185], [10.291, 7.388, 3.39], [11.765, 13.68, 13.959], [12.872, 10.465, 1.591], [4.915, 10.268, 6.122], [7.968, 1.668, 10.639], [6.246, 10.853, 9.796], [1.99, 6.376, 11.134], [13.013, 5.278, 4.312], [5.584, 13.575, 7.434], [7.581, 5.412, 10.41], [0.539, 6.037, 13.021], [8.427, 10.04, 4.748]], "Si": [[10.428, 9.664, 3.731], [10.201, 1.854, 6.511], [4.06, 13.829, 3.271], [10.599, 3.551, 0.703], [6.608, 3.351, 9.983], [4.027, 3.158, 8.651], [1.636, 4.411, 3.558], [7.181, 7.802, 14.101], [9.316, 6.02, 13.353], [10.911, 0.745, 0.573], [13.481, 11.196, 3.667], [1.332, 12.735, 3.683], [1.183, 4.827, 9.703], [3.83, 2.442, 1.883], [8.222, 7.782, 4.313], [12.62, 14.533, 8.384], [13.636, 2.867, 9.458], [9.753, 1.89, 3.591]], "Te": [[0.449, 8.373, 13.818], [10.201, 5.539, 6.206], [12.402, 7.489, 10.937], [5.23, 12.648, 13.766], [6.988, 9.258, 7.886], [3.803, 7.839, 0.26], [10.11, 10.442, 8.864], [14.252, 14.139, 0.007]]}}, "run_times": ["melt and quench on a learned NEP in LAMMPS, and an anneal on PET-MAD-S 1.6, 6 runs (100 atoms): 698 to 1,073 s each on 4 vCPUs (AMD EPYC, Intel Xeon).", "r²SCAN+rVV10 relaxation in VASP, 6 runs (100 atoms): 556 to 1,237 s each on 16 vCPUs (AMD EPYC, Intel Xeon).", "r²SCAN response to a field in VASP, 4 runs (100 atoms): 1,587 to 3,785 s each on 16 vCPUs (AMD EPYC, Intel Xeon).", "r²SCAN+rVV10 force constants in VASP, 4 runs (100 atoms): 481 to 715 s each on 16 vCPUs (AMD EPYC, Intel Xeon).", "r²SCAN+rVV10 elastic constants in VASP, 6 runs (100 atoms): 933 to 2,047 s each on 16 vCPUs (AMD EPYC).", "HSE06 levels in VASP, 4 runs (100 atoms): 163 to 224 s each on 16 vCPUs (AMD EPYC).", "r²SCAN optical spectrum in VASP, 4 runs (100 atoms): 548 to 1,176 s each on 16 vCPUs (AMD EPYC)."]}